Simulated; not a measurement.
{"material": "GaN with Mg on 16.7% of the cation sites and Zr on 16.7% of the cation sites, stress-free", "series": ["GaN with 8 Mg on cation sites and 8 X on cation sites, in a cell of 48 formula units, stress-free: the element X changes", "GaN with n Mg on cation sites and n Zr on cation sites, in a cell of 48 formula units, stress-free: the number n changes", "GaN with 8 X on cation sites and 8 Zr on cation sites, in a cell of 48 formula units, stress-free: the element X changes"], "method": "Plane-wave PAW DFT in our DFT code, with static nuclei, in a neutral periodic cell of 48 formula units, Ga32Mg8Zr8N48. Structures were searched with the learned potential PET-MAD, which also proposed the steps, and relaxed on r²SCAN+rVV10's forces at the k-point (¼, ¼, ¼). Values in r²SCAN, PBEsol and LDA are each relaxed again in that functional, on its own lattice, and HSE06's are single points on the r²SCAN+rVV10 structures. Energies, gaps and charges are taken on four k-points that include Γ, after a search for lower electronic states, which also tries spin in the main method, and in the others if the gap is narrow. A gap is between the last filled and the first empty level there, a defect's included. The smooth cutoff is centred at 570 eV, or 510 eV in HSE06. The cell's size and c/a are free, and it keeps its hexagonal shape. The cations are in one fixed quasi-random arrangement. Coordinations are Hoppe's effective ones, with their weighted bond lengths. The dopants' and vacancies' sites aren't searched again in the reversed state, so it can differ in energy. Uniform reversal is a climbing elastic band on which the columns of atoms along c are held in step. The atoms are otherwise free. A barrier is its top over the starting state. That top wasn't tested for a second unstable direction, so a lower way may lie beside it. The polarisation is half the charge that a reversal moves along c, by Berry phases. Those phases, and the images' and the reversed state's energies, are at (¼, ¼, ¼). The steepest slope is the field along c at which the band's own path would run downhill throughout. Nothing is relaxed in a field, so it only estimates the intrinsic coercive field. Real films switch by nuclei and moving walls, at lower fields. The free path holds no atoms, and its barrier depends on the cell's size. It was searched with PET-MAD, on which its way between the saddles rests. The other methods have only the saddle that is highest in the main one.", "known_errors": ["The checks against measurements give mean differences, for r²SCAN+rVV10 unless another method is named. Our marks were set beforehand. A value's is in brackets, and changes between compositions or stresses have to be within 50% of their size, with 80% going the right way.", "The polarisation, against the remanent one of AlScN, AlBN, AlYN, AlGdN, GaScN and ZnMgO films: 7% off on 15 values (mark 10%); the changes are 37% off; 6 of 6 go the right way. This met our marks.", "The steepest slope of a uniform reversal's energy against its polarisation, in stress-free cells, against alloy films' coercive fields: 4.0 times as large on 9 values (mark 50%). This missed our marks. In clamped AlScN it's 6 times. Films switch by nuclei and moving walls.", "That slope's relative changes, against those of coercive fields: the changes are 39% off; 12 of 14 go the right way. This met our marks.", "Barriers have no measured values. Other dopants weren't checked, nor the effects of vacancies.", "VASP's r²SCAN+rVV10 differs by 1% on 6 barriers (of 228 meV per formula unit on average).", "In undoped crystals, on 24 barriers (of 409 meV per formula unit on average), the differences from the RPA are 3% for r²SCAN+rVV10, 4% for r²SCAN, 8% for PBEsol, 4% for LDA and 2% for HSE06.", "The free path is searched twice, the second time harder, and the lower sound one is kept. ", "Our DFT code warns that the Berry phases' mesh is coarse, but 2×2×4 k-points changed 7 polarisations by 0.2% at most.", "Another quasi-random arrangement of the dopants changed 12 uniform barriers by 4% on average, and 19 meV per formula unit at most."], "starting_state": {"r²SCAN+rVV10": {"a_A": 3.287, "c_A": 5.208, "c_over_a": 1.585, "mean_u": 0.3843, "least_and_most_buckling_of_a_column_A": [0.44, 0.69], "volume_per_cation_site_A3": 24.36, "by_element": {"Ga": {"coordination": 3.9, "bond_A": 1.956, "bader_charge_e": 1.64}, "Mg": {"coordination": 4.0, "bond_A": 2.064, "bader_charge_e": 1.7}, "Zr": {"coordination": 3.9, "bond_A": 2.064, "bader_charge_e": 2.29}, "N": {"coordination": 3.9, "bond_A": 1.988, "bader_charge_e": -1.76}}}, "gap_eV": {"r²SCAN+rVV10": 2.15, "HSE06": 2.94}}, "uniform_reversal": {"by the layered hexagonal structure": {"motion": "Each buckled layer flattens, and buckles the other way.", "barrier_meV_per_formula_unit": {"r²SCAN+rVV10": 229.6, "r²SCAN": 239.4, "PBEsol": 211.2, "LDA": 215.2, "HSE06": 233.6}, "polarisation_uC_per_cm2": {"r²SCAN+rVV10": 118.8, "r²SCAN": 118.7, "PBEsol": 118.8, "LDA": 120.6}, "steepest_slope_as_a_field_there_and_back_MV_per_cm": {"r²SCAN+rVV10": [21.9, 22.6], "r²SCAN": [22.4, 23.2], "PBEsol": [20.0, 20.7], "LDA": [20.7, 21.4]}, "reversed_state's_energy_meV_per_formula_unit": {"r²SCAN+rVV10": -1.3, "r²SCAN": -1.0, "PBEsol": -1.2, "LDA": -1.8}, "r²SCAN+rVV10": {"anions'_mean_travel_against_the_cations_A": 1.205, "effective_charge_of_an_anion_over_that_travel_e": -3.0, "images": {"charge_switched_uC_per_cm2": [0.0, 7.2, 17.2, 31.8, 53.1, 82.7, 118.5, 153.6, 183.6, 205.4, 220.2, 230.3, 237.6], "energy_meV_per_formula_unit": [0.0, 10.7, 41.3, 89.3, 148.4, 204.9, 229.7, 206.5, 151.6, 92.1, 42.2, 9.9, -1.3], "largest_force_left_eV_per_A": 0.05}}, "top": {"r²SCAN+rVV10": {"a_A": 3.431, "c_A": 4.598, "c_over_a": 1.34, "mean_u": 0.5001, "least_and_most_buckling_of_a_column_A": [-0.02, 0.01], "volume_per_cation_site_A3": 23.44, "by_element": {"Ga": {"coordination": 3.9, "bond_A": 1.983, "bader_charge_e": 1.68}, "Mg": {"coordination": 4.4, "bond_A": 2.111, "bader_charge_e": 1.71}, "Zr": {"coordination": 4.5, "bond_A": 2.106, "bader_charge_e": 2.32}, "N": {"coordination": 4.0, "bond_A": 2.021, "bader_charge_e": -1.79}}}, "gap_eV": {"r²SCAN+rVV10": 1.68, "HSE06": 2.4}}}}, "lowest_free_path_found": {"search": "PET-MAD relaxed 10 paths, towards 1 reversed state. The one that was kept, by its r²SCAN+rVV10 top, began as the route by the layered hexagonal structure, taken by single columns. It has 17 high summits in PET-MAD, of which r²SCAN+rVV10 refined 1.", "barrier_meV_per_formula_unit": {"r²SCAN+rVV10": 89.4, "r²SCAN": 85.3, "PBEsol": 84.2, "LDA": 89.1, "HSE06": 82.5}, "r²SCAN+rVV10": {"barrier_eV_per_cell": 4.29, "barrier_over_the_lowest_uniform_one": 0.39, "columns_at_the_top": {"under a fifth of the way": 10, "on their way": 1, "over four fifths of the way": 13}}, "top": {"r²SCAN+rVV10": {"a_A": 3.302, "c_A": 5.25, "c_over_a": 1.59, "mean_u": 0.515, "least_and_most_buckling_of_a_column_A": [-0.71, 0.64], "volume_per_cation_site_A3": 24.79, "by_element": {"Ga": {"coordination": 3.9, "bond_A": 1.951, "bader_charge_e": 1.65}, "Mg": {"coordination": 3.9, "bond_A": 2.064, "bader_charge_e": 1.7}, "Zr": {"coordination": 4.0, "bond_A": 2.065, "bader_charge_e": 2.3}, "N": {"coordination": 3.8, "bond_A": 1.984, "bader_charge_e": -1.76}}}, "gap_eV": {"r²SCAN+rVV10": 1.88, "HSE06": 2.64}}}, "changes": {"from": "GaN, stress-free", "the barrier to uniform reversal by the layered hexagonal structure, in meV per formula unit": {"r²SCAN+rVV10": -260.6, "r²SCAN": -256.0, "PBEsol": -256.9, "LDA": -271.8, "HSE06": -256.1, "methods_agree_on_the_sign": "yes"}, "the barrier on the lowest free path found, in meV per formula unit": {"r²SCAN+rVV10": -36.8, "r²SCAN": -34.7, "PBEsol": -34.3, "LDA": -37.5, "HSE06": -33.9, "methods_agree_on_the_sign": "yes"}, "the polarisation that reverses by the layered hexagonal structure, in μC/cm²": {"r²SCAN+rVV10": -15.4, "r²SCAN": -14.8, "PBEsol": -14.9, "LDA": -16.0, "methods_agree_on_the_sign": "yes"}}, "r²SCAN+rVV10_structure_at_the_top_by_the_layered_hexagonal_structure": {"cell_A": [[10.294, 0.0, 0.0], [0.0, 11.886, 0.0], [0.0, 0.0, 9.196]], "fractional_positions": {"Ga": "0.9977 0.0108 0.9691; 0.1675 0.2468 0.9747; 0.0020 0.1623 0.2246; 0.9905 0.0029 0.4719; 0.1633 0.2469 0.4675; 0.0001 0.1703 0.7175; 0.1613 0.4116 0.7173; 0.9952 0.6728 0.2195; 0.1666 0.9299 0.2223; 0.9941 0.4988 0.4683; 0.9921 0.6673 0.7194; 0.1661 0.9302 0.7184; 0.3316 0.1638 0.2318; 0.4993 0.4062 0.2268; 0.5045 0.2439 0.4854; 0.3359 0.4979 0.9599; 0.5059 0.7501 0.9488; 0.4999 0.9228 0.2128; 0.5109 0.7564 0.4933; 0.5011 0.9202 0.7291; 0.8329 0.2434 0.9642; 0.6660 0.1580 0.2222; 0.6693 0.9936 0.4714; 0.8300 0.2412 0.4798; 0.6690 0.1597 0.7232; 0.8334 0.4128 0.7169; 0.6616 0.5000 0.9528; 0.8357 0.9227 0.2023; 0.6680 0.5005 0.4922; 0.8290 0.7569 0.4782; 0.6765 0.6693 0.7264; 0.8351 0.9226 0.7386", "Mg": "0.1681 0.4101 0.2230; 0.3344 0.0012 0.9668; 0.3397 0.0022 0.4745; 0.3286 0.1648 0.7099; 0.5053 0.4139 0.7196; 0.3384 0.6676 0.7214; 0.6676 0.9959 0.9713; 0.8315 0.7577 0.9611", "Zr": "0.0009 0.4973 0.9698; 0.1633 0.7611 0.9607; 0.1595 0.7573 0.4781; 0.4997 0.2481 0.9608; 0.3415 0.6662 0.2159; 0.3336 0.4925 0.4836; 0.8256 0.4074 0.2294; 0.6703 0.6680 0.2170", "N": "0.9992 0.0016 0.2236; 0.1634 0.2401 0.2248; 0.9956 0.1666 0.4729; 0.1524 0.4153 0.4666; 0.9998 0.0061 0.7177; 0.1562 0.2542 0.7176; 0.9994 0.1737 0.9696; 0.1756 0.4145 0.9738; 0.9930 0.5083 0.2147; 0.1620 0.7548 0.2192; 0.9876 0.6620 0.4698; 0.1542 0.9239 0.4677; 0.9964 0.5005 0.7233; 0.1571 0.7546 0.7186; 0.9981 0.6677 0.9692; 0.1552 0.9275 0.9729; 0.3341 0.9999 0.2237; 0.5025 0.2454 0.2216; 0.3343 0.1790 0.4676; 0.5119 0.4108 0.4766; 0.3336 0.9919 0.7177; 0.5108 0.2431 0.7255; 0.3265 0.1711 0.9745; 0.4992 0.4242 0.9686; 0.3434 0.4951 0.2284; 0.5051 0.7589 0.2227; 0.3412 0.6717 0.4678; 0.5099 0.9123 0.4704; 0.3236 0.4953 0.7135; 0.5141 0.7497 0.7204; 0.3387 0.6640 0.9733; 0.4997 0.9058 0.9713; 0.6682 0.9968 0.2251; 0.8334 0.2369 0.2254; 0.6675 0.1616 0.4684; 0.8317 0.4136 0.4714; 0.6694 0.9988 0.7173; 0.8316 0.2501 0.7188; 0.6754 0.1661 0.9765; 0.8233 0.4105 0.9753; 0.6555 0.4925 0.2243; 0.8402 0.7585 0.2220; 0.6696 0.6642 0.4684; 0.8344 0.9164 0.4725; 0.6794 0.5054 0.7209; 0.8354 0.7537 0.7179; 0.6644 0.6608 0.9747; 0.8449 0.9245 0.9682"}}, "run_times": ["one route's r²SCAN+rVV10 relaxations and elastic bands in our DFT code, with starts and steps from PET-MAD (96 atoms): 773 s on 8 vCPUs (AMD EPYC).", "a search for paths with PET-MAD, and its r²SCAN+rVV10 saddles in our DFT code (96 atoms): 3,041 s on 16 vCPUs (Intel Xeon).", "a search for paths with PET-MAD, and its r²SCAN+rVV10 saddles in our DFT code (96 atoms): 7,682 s on 8 vCPUs (Intel Xeon).", "r²SCAN+rVV10 single points in our DFT code, with a search for lower electronic states and Bader charges (96 atoms): 957 s on 8 vCPUs (AMD EPYC).", "the phases, bands and saddle relaxed again in r²SCAN, in our DFT code, with steps from PET-MAD (96 atoms): 656 s on 8 vCPUs (Intel Xeon).", "r²SCAN single points in our DFT code, with a search for lower electronic states (96 atoms): 632 s on 8 vCPUs (Intel Xeon).", "the phases, bands and saddle relaxed again in PBEsol, in our DFT code, with steps from PET-MAD (96 atoms): 698 s on 8 vCPUs (Intel Xeon).", "PBEsol single points in our DFT code, with a search for lower electronic states (96 atoms): 293 s on 8 vCPUs (Intel Xeon).", "the phases, bands and saddle relaxed again in LDA, in our DFT code, with steps from PET-MAD (96 atoms): 455 s on 8 vCPUs (AMD EPYC).", "LDA single points in our DFT code, with a search for lower electronic states (96 atoms): 260 s on 8 vCPUs (Intel Xeon).", "HSE06 single points in our DFT code, with a search for lower electronic states (96 atoms): 44 s on one H100.", "r²SCAN+rVV10 single points in our DFT code, with a search for lower electronic states and Berry phases (96 atoms): 419 s on 16 vCPUs (Intel Xeon).", "r²SCAN single points in our DFT code, with a search for lower electronic states and Berry phases (96 atoms): 863 s on 8 vCPUs (Intel Xeon).", "PBEsol single points in our DFT code, with a search for lower electronic states and Berry phases (96 atoms): 408 s on 8 vCPUs (Intel Xeon).", "LDA single points in our DFT code, with a search for lower electronic states and Berry phases (96 atoms): 217 s on 8 vCPUs (Intel Xeon)."]}